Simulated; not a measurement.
{"material": "amorphous SiO₂/largely crystalline HfO₂ with an oxide layer of 50% Pr and 50% Ti, at 3.6×10¹⁴ cations/cm²", "family": "thinner and thicker dipole layers between amorphous silica and largely crystalline hafnia", "design": {"dopant": "Pr", "codopant": "Ti", "share": 50, "cations": 4}, "added_cations_1e14_per_cm2": {"Pr": 1.81, "Ti": 1.81}, "method": "Learned potentials made this structure. NEP89 quenched the two films, and PET-MAD relaxed them, and then, with every mass set to 25 u, melted the middle of the stack at 5000 K, held it at 3200 K for 4.5 ps, cooled it to 1400 K in 9 ps and then to 100 K, and relaxed it. r²SCAN in our DFT code at 500 eV (PAW, Γ point, dipole correction) then relaxed it for up to 12 steps, towards 0.12 eV/Å. Atoms tagged 0 stayed where the potentials put them, and those tagged 2 moved as one body. The undoped stacks' and crystalline oxides' values were calculated beforehand in our DFT code, with the same PAW files. A threshold shift is the vacuum step of a blank, which is the same stack with a layer of HfO₂, less this stack's. The learned potential is poor for open 4f shells, so it melted La in place of Pr, and only the DFT relaxation tells the two apart. There Pr is trivalent, with its 4f electrons held in the core, so their levels are left out of the gap. The blank's layer has as many cations as this one. What HSE06 adds to the blank is taken from a blank with eight. No cell was tested for whether bonds still join the silica to the hafnia.", "check_against_measurements": "At this dose the method failed its check. With La, Al and Y, mean shifts from the blank were 0.165 V off, where predicting no shift gives 0.166, though the three came out in the measured order. From the stack with no layer, which wasn't the check's zero, they were 0.05 V off. The measured values were interpolated or scaled from other doses, and the other elements and quantities are unchecked at this one. No measured shift was compared for Pr. Measured with Ti alone, in other stacks: about +0.25 V for 1 nm of its oxide (Maeng et al., Applied Physics Letters 96, 082905, 2010).", "limits": "There is no silicon channel, gate metal or fixed charge, and the layer was put at the interface by hand. The potentials have no explicit long-range electrostatics. PET-MAD's energies favour large dipoles more than r²SCAN's do, so it probably exaggerates differences between layers. The slab's free faces can set its gap. The melt's height is fixed by an assumed volume for each oxide, which the added thickness mostly repeats.", "note": "This is one small glass. Its step scatters from glass to glass by 0.6 to 1.2 V, depending on the layer, so only the mean of many is a prediction. A state's shares are as our DFT code divides it among the atoms, and another division would give other shares.", "caution": "Some of these results are doubtful; see the notes after them.", "zero_of_the_shifts": "The blank only adds HfO₂ to HfO₂, which should shift nothing, yet its vacuum step lies 0.21 ± 0.05 V from that of the stack with no layer, for an unknown cause. So the zero of these shifts is unsure by about that much, and those from the blank were mostly more negative than the measured ones.", "threshold_shift_of_all_cells_V": {"mean": -0.266, "standard_error": 0.067, "cells": 128, "mean_from_the_stack_with_no_layer": -0.053}, "r2SCAN": {"vacuum_step_hafnia_less_silica_eV": -1.208, "slab_gap_eV": 3.88, "highest_filled_state_shares": {"Si": 0.0, "O": 0.95, "Hf": 0.04, "Pr": 0.0, "Ti": 0.0}, "lowest_empty_state_shares": {"Si": 0.01, "O": 0.24, "Hf": 0.03, "Pr": 0.03, "Ti": 0.69}, "threshold_shift_V": -0.379, "largest_force_left_eV_per_angstrom": 0.074, "dopants": {"Pr": {"effective_coordination_number": 5.7, "oxygen_bond_angstrom": 2.351, "share_of_its_oxygens_on_Si": 0.33, "share_of_its_oxygens_on_Hf": 0.67}, "Ti": {"effective_coordination_number": 4.61, "oxygen_bond_angstrom": 1.9, "share_of_its_oxygens_on_Si": 0.22, "share_of_its_oxygens_on_Hf": 0.78}}, "Si_O_Si_bridges": 43, "oxygens_on_one_Si": 10, "O_O_bonds": 0}, "structure_from_the_learned_potentials": {"cell_angstrom": [10.5, 10.5, 28.0], "elements": "Si Si Si Si O Si O O O O O O O O Si O Si O O O O Si Si O Si O Si Si O Si O Si O O Si O O Si Si O Si O O O Si O Si O O O O O O O O Si O O O Si O O O O O O Si O O O Si O O O O Hf Hf Hf O O Hf O Hf O Hf O O Hf O O Hf Hf O O Hf Hf O O Hf Hf O O O O Hf O O Hf O Hf O O Hf O O O O O O O Hf O O O O Hf Hf O O O O O Hf Hf O O O O O O O O Hf Hf O O Pr Ti O O O Pr O Ti O", "tags": "10110101010010101001100110010000001010010001110011011111001011010101111012222222211112211112212111111122111221212121221211121121221112221212222211111111111", "positions_angstrom": [[6.086, 8.914, 11.249], [0.029, 0.477, 6.365], [6.345, 1.887, 15.241], [1.444, 1.009, 10.063], [0.359, 4.674, 5.726], [9.521, 2.732, 11.189], [9.82, 3.483, 7.748], [8.782, 1.471, 11.939], [0.684, 6.24, 7.936], [7.337, 7.917, 10.902], [0.181, 1.954, 5.714], [3.672, 9.9, 8.018], [9.924, 7.411, 10.309], [10.15, 7.222, 5.737], [4.687, 3.836, 9.653], [7.643, 7.976, 5.815], [10.326, 6.139, 9.327], [6.54, 6.491, 7.613], [8.519, 3.264, 5.445], [5.178, 10.015, 10.328], [8.962, 6.947, 12.887], [5.299, 6.483, 8.625], [2.772, 0.63, 7.416], [5.239, 1.65, 14.127], [8.37, 10.495, 11.518], [7.267, 3.893, 7.668], [9.726, 9.904, 8.886], [2.191, 4.852, 11.023], [4.418, 3.445, 8.117], [9.18, 8.419, 6.242], [9.658, 9.838, 5.566], [4.358, 3.107, 6.546], [4.987, 6.878, 5.534], [2.139, 1.494, 8.644], [0.558, 3.863, 13.385], [1.559, 10.446, 6.574], [10.101, 2.453, 16.601], [0.732, 6.16, 6.306], [6.57, 6.749, 6.025], [5.147, 7.962, 9.214], [3.713, 6.039, 6.197], [9.44, 8.628, 7.861], [3.912, 6.239, 7.801], [5.509, 2.8, 10.527], [4.072, 9.176, 9.428], [3.118, 6.159, 11.223], [8.556, 4.02, 8.622], [9.779, 0.637, 7.81], [4.974, 8.076, 12.066], [7.87, 1.52, 14.722], [2.232, 6.563, 5.804], [0.361, 2.145, 10.507], [5.417, 5.311, 9.713], [9.248, 9.255, 12.163], [8.511, 3.238, 10.028], [8.861, 7.733, 11.5], [7.074, 5.351, 5.374], [8.817, 5.601, 8.946], [10.175, 10.228, 14.59], [9.993, 3.36, 6.137], [0.8, 5.222, 10.26], [2.57, 0.823, 11.167], [3.708, 4.437, 5.849], [0.607, 10.093, 9.727], [3.584, 1.677, 6.457], [1.874, 4.09, 12.423], [7.146, 3.866, 6.043], [3.154, 3.848, 10.228], [2.978, 8.599, 10.492], [8.495, 10.211, 9.912], [3.392, 7.642, 11.804], [5.812, 2.971, 5.813], [7.862, 2.833, 18.338], [0.643, 6.721, 22.573], [7.646, 6.721, 22.566], [4.146, 0.102, 21.095], [5.895, 2.767, 22.196], [7.646, 0.104, 21.097], [5.896, 4.237, 20.803], [9.398, 6.766, 20.61], [9.395, 2.766, 22.202], [6.84, 10.183, 12.029], [4.156, 9.624, 17.328], [5.959, 0.938, 16.606], [2.199, 6.488, 14.853], [5.897, 6.765, 20.61], [9.396, 4.237, 20.811], [4.074, 4.708, 16.981], [3.816, 5.351, 15.138], [4.012, 5.708, 18.832], [9.324, 8.352, 14.343], [7.646, 5.352, 21.092], [7.642, 3.914, 22.623], [0.564, 2.865, 18.833], [0.646, 5.354, 21.098], [9.425, 1.506, 18.448], [4.229, 0.615, 18.886], [9.147, 7.954, 16.548], [0.63, 4.205, 17.335], [2.26, 1.646, 18.498], [2.599, 3.264, 17.308], [5.378, 3.457, 17.997], [2.392, 1.518, 20.613], [2.394, 9.49, 20.812], [7.319, 4.443, 17.252], [0.676, 0.34, 18.884], [7.769, 8.125, 18.574], [0.644, 0.104, 21.098], [5.897, 1.514, 20.612], [5.943, 7.195, 18.542], [2.392, 6.768, 20.614], [2.054, 5.75, 16.921], [4.146, 5.353, 21.094], [7.56, 5.64, 18.99], [4.147, 6.719, 22.568], [2.679, 7.641, 13.232], [9.395, 9.489, 20.806], [4.146, 3.912, 22.621], [5.916, 8.751, 17.089], [5.896, 9.486, 20.806], [6.1, 1.686, 18.52], [2.605, 0.423, 16.926], [0.805, 4.966, 14.559], [0.645, 1.472, 22.573], [9.808, 3.893, 12.286], [9.382, 6.85, 18.4], [2.395, 2.766, 22.198], [0.603, 7.739, 14.997], [7.644, 9.163, 22.623], [0.642, 9.164, 22.624], [0.601, 8.014, 18.463], [0.623, 5.532, 18.967], [2.372, 7.047, 18.501], [2.394, 8.017, 22.2], [4.146, 9.161, 22.622], [0.646, 3.914, 22.626], [5.9, 5.904, 17.0], [7.646, 1.471, 22.572], [4.079, 8.314, 18.855], [4.145, 1.47, 22.567], [2.396, 4.239, 20.809], [9.395, 1.517, 20.616], [5.896, 8.015, 22.196], [9.394, 8.015, 22.196], [9.278, 5.187, 17.081], [9.076, 0.18, 16.9], [0.785, 9.474, 16.633], [7.783, 9.249, 16.835], [6.556, 3.445, 15.688], [7.604, 9.104, 15.052], [0.322, 2.408, 14.055], [4.598, 1.423, 11.983], [7.637, 0.381, 18.998], [9.615, 1.412, 15.066], [2.879, 8.176, 16.627]]}, "structure_after_r2SCAN": {"cell_angstrom": [10.5, 10.5, 28.0], "elements": "Si Si Si Si O Si O O O O O O O O Si O Si O O O O Si Si O Si O Si Si O Si O Si O O Si O O Si Si O Si O O O Si O Si O O O O O O O O Si O O O Si O O O O O O Si O O O Si O O O O Hf Hf Hf O O Hf O Hf O Hf O O Hf O O Hf Hf O O Hf Hf O O Hf Hf O O O O Hf O O Hf O Hf O O Hf O O O O O O O Hf O O O O Hf Hf O O O O O Hf Hf O O O O O O O O Hf Hf O O Pr Ti O O O Pr O Ti O", "tags": "10110101010010101001100110010000001010010001110011011111001011010101111012222222211112211112212111111122111221212121221211121121221112221212222211111111111", "positions_angstrom": [[6.057, 8.923, 11.218], [0.029, 0.477, 6.365], [6.279, 2.106, 15.028], [1.436, 1.018, 10.064], [0.359, 4.674, 5.726], [9.525, 2.733, 11.166], [9.82, 3.483, 7.748], [8.817, 1.446, 11.889], [0.684, 6.24, 7.936], [7.291, 7.913, 10.862], [0.181, 1.954, 5.714], [3.672, 9.9, 8.018], [9.911, 7.389, 10.315], [10.15, 7.222, 5.737], [4.71, 3.829, 9.652], [7.643, 7.976, 5.815], [10.331, 6.129, 9.325], [6.54, 6.491, 7.613], [8.519, 3.264, 5.445], [5.167, 10.03, 10.289], [8.856, 6.961, 12.872], [5.299, 6.483, 8.625], [2.772, 0.63, 7.416], [5.078, 1.881, 14.019], [8.346, 10.494, 11.46], [7.267, 3.893, 7.668], [9.726, 9.904, 8.886], [2.21, 4.886, 11.026], [4.418, 3.445, 8.117], [9.18, 8.419, 6.242], [9.658, 9.838, 5.566], [4.358, 3.107, 6.546], [4.987, 6.878, 5.534], [2.139, 1.494, 8.644], [0.501, 3.882, 13.377], [1.559, 10.446, 6.574], [9.769, 2.804, 16.344], [0.732, 6.16, 6.306], [6.57, 6.749, 6.025], [5.154, 7.965, 9.209], [3.713, 6.039, 6.197], [9.44, 8.628, 7.861], [3.912, 6.239, 7.801], [5.572, 2.776, 10.452], [4.075, 9.174, 9.397], [3.134, 6.197, 11.184], [8.556, 4.02, 8.622], [9.779, 0.637, 7.81], [4.914, 8.13, 12.041], [7.736, 1.671, 14.395], [2.232, 6.563, 5.804], [0.386, 2.192, 10.492], [5.42, 5.312, 9.712], [9.208, 9.244, 12.09], [8.504, 3.231, 10.018], [8.81, 7.712, 11.47], [7.074, 5.351, 5.374], [8.817, 5.601, 8.946], [9.996, 10.336, 14.426], [9.993, 3.36, 6.137], [0.825, 5.209, 10.23], [2.546, 0.81, 11.169], [3.708, 4.437, 5.849], [0.585, 10.108, 9.746], [3.584, 1.677, 6.457], [1.824, 4.278, 12.484], [7.146, 3.866, 6.043], [3.205, 3.83, 10.327], [2.941, 8.614, 10.403], [8.456, 10.214, 9.859], [3.338, 7.7, 11.734], [5.812, 2.971, 5.813], [7.657, 3.144, 18.197], [0.456, 7.022, 22.327], [7.459, 7.021, 22.32], [3.959, 0.402, 20.849], [5.708, 3.067, 21.95], [7.458, 0.404, 20.851], [5.708, 4.538, 20.557], [9.21, 7.066, 20.364], [9.207, 3.066, 21.956], [6.817, 10.195, 11.988], [3.954, 9.872, 17.133], [5.971, 1.162, 16.398], [1.997, 6.598, 14.659], [5.709, 7.065, 20.364], [9.209, 4.538, 20.566], [3.89, 4.955, 16.77], [3.658, 5.547, 14.913], [3.853, 5.982, 18.608], [9.157, 8.464, 14.268], [7.459, 5.652, 20.846], [7.454, 4.214, 22.377], [0.371, 3.144, 18.533], [0.459, 5.654, 20.852], [9.24, 1.825, 18.195], [4.048, 0.902, 18.643], [8.997, 8.284, 16.409], [0.434, 4.486, 17.025], [2.07, 1.921, 18.242], [2.404, 3.528, 17.057], [5.189, 3.682, 17.682], [2.205, 1.818, 20.367], [2.207, 9.79, 20.566], [7.185, 4.709, 17.01], [0.479, 0.63, 18.626], [7.556, 8.414, 18.346], [0.456, 0.404, 20.852], [5.71, 1.815, 20.366], [5.752, 7.442, 18.294], [2.204, 7.069, 20.368], [1.913, 6.015, 16.707], [3.958, 5.653, 20.848], [7.376, 5.935, 18.75], [3.96, 7.019, 22.322], [2.512, 7.793, 13.089], [9.207, 9.789, 20.56], [3.959, 4.212, 22.375], [5.698, 8.999, 16.858], [5.709, 9.787, 20.56], [5.933, 1.96, 18.291], [2.413, 0.688, 16.689], [0.632, 4.965, 14.607], [0.458, 1.772, 22.327], [9.77, 3.904, 12.265], [9.203, 7.138, 18.188], [2.208, 3.066, 21.952], [0.434, 7.841, 14.894], [7.457, 9.463, 22.377], [0.455, 9.464, 22.378], [0.43, 8.294, 18.281], [0.437, 5.81, 18.708], [2.188, 7.319, 18.28], [2.207, 8.317, 21.954], [3.959, 9.461, 22.376], [0.458, 4.215, 22.38], [5.735, 6.14, 16.756], [7.458, 1.772, 22.326], [3.893, 8.591, 18.667], [3.957, 1.77, 22.321], [2.208, 4.539, 20.563], [9.208, 1.818, 20.37], [5.708, 8.315, 21.95], [9.207, 8.316, 21.95], [9.094, 5.521, 16.837], [8.938, 0.485, 16.641], [0.619, 9.703, 16.45], [7.558, 9.561, 16.658], [6.581, 3.648, 15.448], [7.411, 9.285, 14.895], [0.359, 2.401, 13.981], [4.599, 1.416, 11.886], [7.472, 0.648, 18.737], [9.441, 1.543, 14.898], [2.686, 8.443, 16.454]]}, "notes_on_the_results": {"known_limit": "Where our DFT code holds a lanthanide's 4f shell in the core, it uses pslibrary's PAW files with an added f projector. That projector was set by agreement with VASP, so a repeat in VASP isn't wholly independent. "}, "run_times": ["melt and quench of 2 cells with the learned potential PET-MAD, 64 runs (155 atoms): 2,982 to 7,378 s each on 4 vCPUs (AMD EPYC, Intel Xeon).", "r²SCAN relaxation in our DFT code, 128 runs (155 atoms): 131 to 1,157 s each on 16 vCPUs (AMD EPYC, Intel Xeon).", "HSE06 single point in our DFT code, 4 runs (155 atoms): 582 to 663 s each on 16 vCPUs (AMD EPYC)."]}